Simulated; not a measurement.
{"film": "amorphous In–Ga–Zn oxide (In:Ga:Zn = 10:1:1)", "defect": "one added H", "series": "Added H atoms in amorphous In–Ga–Zn oxide (In:Ga:Zn = 10:1:1), from site to site", "method": "Plane-wave PAW DFT in our DFT code, at the one k-point (¼, ¼, ¼) and at the film's own fixed lattice. r²SCAN found the structures, with the middle of a smooth cutoff at 330 eV in the searches and then at 540 eV. HSE06, DD-PBE0 and HISS are single points at those structures, at 510 eV. DD-PBE0 has 1/ε∞ = 0.25 of exact exchange, by the film's calculated ε∞, and HISS is a double range-separated hybrid. An even number of electrons was relaxed without spin, and then tested for a lower magnetic state in r²SCAN, but in the hybrids only at saddles with a narrow gap. \"HSE06, relaxed\" is no single point, but has each structure converged again in HSE06. At each charge DFT relaxed starting structures about the site, and for a full shell that stayed there a learned potential proposed more. The lowest form at the site was taken, which needn't be the lowest in the cell. Where hops were searched, it then settled, step by step, into any lower minimum that it reaches with its electrons kept, either over less than 0.2 eV or, if that minimum is no hop away, by a way no higher than its lowest hop. Values are for the settled form unless they say otherwise. H was searched throughout one sphere, of radius 3.5 Å about an O, so its forms lie at different places. At +1 it's a hydroxyl. At −1 it was searched as H⁻ on metal, and separately as a hydroxyl beside two electrons that metals trap within 4.2 Å of the H, and a level takes the lower of those in each method unless it says otherwise. That second search mostly began by drawing two metals together as the O between them made way. It had no learned potential, hops or settling, so how fast its form arises is unknown, and charge 0 wasn't started from it. A hop moves an O or H by over 1.5 Å to another site, or changes what an H is bonded to. It keeps any trapped electrons at every minimum and saddle on its way, and in r²SCAN has a barrier back of at least 0.15 eV. Its barrier is r²SCAN's highest saddle over the start, with no zero-point energy or correction for images. Where it has several, those within 0.1 eV of that one were tested too, and some lower ones, as where its prefactor is large. Its rate adds the waiting time over any of them that lengthens the wait by a quarter or more in some method. An untested one may still be the slowest. A rate is along that one way, and counts no time in any minimum but the start. A hop's end may fall further. A single hop may be undone, so these aren't the activation energies of diffusion. Climbing-image nudged elastic bands (NEBs) ran towards the likeliest neighbouring minima. A saddle was sought at each hump, and any that converged was relaxed down both sides, until saddles, or NEBs with no hump, joined the two ends, or a few rounds had run. The lowest hops found are given, with each sort of end in turn. Rates are from harmonic transition-state theory with quantum modes and no thermal expansion, times Skodje and Truhlar's tunnelling factor for a parabolic barrier. A prefactor is one saddle's rate divided by exp(−barrier/kT), so it includes the zero-point energy, which the barrier leaves out. Every method's rate has r²SCAN's prefactor, in which any other mode within 15 cm⁻¹ of zero counts as 15. The modes are the whole cell's, at the lower cutoff. Structures and charges are r²SCAN's. In, Ga and Zn count as bonded to O within 2.65, 2.35 and 2.5 Å, and to H within 2.45, 2.2 and 2.25. A bond to O is broken or made if it passes that by 0.15 Å on both sides. Coordinates are in Å from the O, the vacant site, the H or the middle of two H.", "film's_making": "The film is modelled by 7 cubic, periodic and stoichiometric cells of 177 atoms, with no surface and no hydrogen of their own. A learned potential cooled each from a melt, at 30 K/ps from 1,900 to 700 K, at no pressure. Most compositions were cooled more slowly, but those like this one then tend to crystallise. 1 more of this film's cells was dropped for beginning to crystallise. r²SCAN relaxed the cells to zero pressure, though a cube keeps a shear stress of about 1 GPa, and aged them: it put a vacancy (neutral, and +2) or a proton at each O, or a hydride beside each metal atom, relaxed, undid that and relaxed again, and kept any form that was over 0.04 eV lower with no O–O or metal–metal bond. A wider search can still find lower ones. A sputtered or ALD film isn't made so, and its structure may differ.", "known_errors": "At 34 sites r²SCAN's search was repeated with twice the effort and another seed. Of their 50 lowest barriers, 37 stayed within 0.05 eV. The rest moved by a median of 24%, and three several-fold, mostly as the defect began in another form. At the full cutoff and with opposite finite differences, 12 hops' r²SCAN prefactors moved by 0.08 of a decade (root mean square; 20%), but the harmonic approximation itself wasn't tested. Converged again in cells eight times as large, in r²SCAN at the lower cutoff, 61 barriers moved by 0.10 eV (root mean square; 12% of their mean), and most where the defect rearranges the film widely. Nine more had saddles whose filled level lay over r²SCAN's conduction edge or within 0.3 eV of it, and at least four of those ionised. Even with their electrons kept at the defect, the nine fell by 25% on average (17% in HSE06 at those structures), and two by over 75%. At the same structures, 31 r²SCAN barriers differed in VASP by 0.05 eV (root mean square; 6%). Against the RPA at the same structures, 36 barriers of defects with H were on average 12% lower in r²SCAN, and 7 to 8% in HSE06 and DD-PBE0, while HISS's scattered by 12%. For 24 of bare vacancies, the root mean square difference was 5% in HSE06 and DD-PBE0, 10% in r²SCAN and 14% in HISS. ", "lab_check": "We found no measurement of single hops in a film, or of H⁻'s, so only H⁺'s long-range diffusion was tested. For H⁺ in crystalline In₂O₃, HSE06's diffusivity at 450 °C was 6 times the measured one, within our bar of 30 times, but its activation energy was 44% (0.21 eV) too high, which misses our bar of 25%. In amorphous InGaZnO₄, HSE06's diffusivity (a geometric mean of eight cells) was off from four measured ones by a factor of 12 (from the logarithms' root mean square), within the bar of 30, being about 12 times too low at 100 °C and 19 times too high at 400. Its activation energy was 54% (0.44 eV) over the slope through those four, which misses the bar of 25%, and the other methods' were 46 to 68% over. The search was widened after the first comparison, in which HSE06 had a factor of 14 and 61%. The four are from one study, by way of a later paper's figure, of films rich in H whose ratio we took to be 1:1:1, and don't lie on one line: deuterium's slope up to 200 °C is 0.89 eV, and H's from 300 °C is 1.29. In crystalline ZnO, where we set no bar as measured slopes disagree, HSE06's diffusivity at 300 °C was about 85 times two measured ones, which traps may lower. Models of films' anneals and transistors' drift that were built on like calculations have missed their tests against measurements.", "cell": {"atoms": "In60 Ga6 Zn6 O105", "side_Å": 13.31, "film's_density_g/cm³": 6.57}, "site": "cell 2, site 94, an O that was chosen at random, apart from its cell's others", "charges": [{"charge": "+1", "start": {"hydrogen_is": "a hydroxyl", "hydrogen": [{"nearest_O_Å": 0.974, "next_O_Å": 2.4, "between_those_O_Å": 3.3, "nearest_O's_metals": "In at 2.24 Å (5 O), In at 2.29 Å (6 O), In at 2.34 Å (6 O)", "Bader_charge_e": 0.58}]}, "search": "15 relaxations at neighbouring places, 37 NEBs and 42 saddles", "hops": [{"hop": "the proton moves to another O", "saddles_on_the_way": 1, "H_moves_Å": [1.13], "film's_change": {"furthest_move": "Zn by 0.37 Å", "bonds_made": "1 Zn–O"}, "saddle": {"its_unstable_mode_moves_most": "H", "hydrogen": [{"nearest_O_Å": 1.187, "next_O_Å": 1.36, "between_those_O_Å": 2.55, "nearest_O's_metals": "Ga at 1.91 Å (4 O), In at 2.20 Å (5 O), In at 2.37 Å (6 O)", "Bader_charge_e": 0.61}], "atoms_within_3.5_Å_of_the_moving_H_xyz": "H 0.00 0.00 0.00; O -1.08 0.26 -0.42; O 1.30 -0.21 0.34; Ga -1.25 2.14 -0.15; O 0.28 2.36 -1.20; O -0.41 -2.50 -0.87; In -0.33 0.74 -2.61; In 2.26 1.60 -0.31; In 1.83 -1.95 -0.90; In -2.32 -1.55 -0.57; O 1.21 -0.66 -2.54; O -0.87 2.55 1.58; In 2.06 -1.27 2.32; O 0.05 -1.95 2.81", "imaginary_wavenumber_cm⁻¹": 1001}, "end": {"hydrogen_is": "a hydroxyl", "hydrogen": [{"nearest_O_Å": 0.995, "next_O_Å": 2.01, "between_those_O_Å": 2.99, "nearest_O's_metals": "Ga at 1.95 Å (4 O), In at 2.21 Å (5 O), In at 2.46 Å (6 O)", "Bader_charge_e": 0.62}]}, "end_over_the_start_eV": {"r²SCAN": 0.56, "HSE06": 0.61, "DD-PBE0": 0.61, "HISS": 0.71, "HSE06, relaxed": 0.61}, "barrier_eV": {"r²SCAN": 0.72, "HSE06": 0.83, "DD-PBE0": 0.83, "HISS": 1.02, "HSE06, relaxed": 0.83}, "barrier's_range_across_methods": {"eV": 0.3, "percent_of_their_mean": 35}, "zero-point_change_eV": -0.15, "rates": {"100 °C": {"prefactor_THz": 380.0, "log10_of_the_rate_per_second": {"r²SCAN": 4.8, "HSE06": 3.4, "DD-PBE0": 3.3, "HISS": 0.7, "HSE06, relaxed": 3.4}, "range_in_decades": 4.1, "H's_rate_over_D's": 2.9}, "250 °C": {"prefactor_THz": 120.0, "log10_of_the_rate_per_second": {"r²SCAN": 7.1, "HSE06": 6.1, "DD-PBE0": 6.1, "HISS": 4.2, "HSE06, relaxed": 6.1}, "range_in_decades": 2.9, "H's_rate_over_D's": 2.4}, "400 °C": {"prefactor_THz": 65.0, "log10_of_the_rate_per_second": {"r²SCAN": 8.4, "HSE06": 7.6, "DD-PBE0": 7.6, "HISS": 6.1, "HSE06, relaxed": 7.6}, "range_in_decades": 2.3, "H's_rate_over_D's": 2.1}}}, {"hop": "the proton moves to another O", "saddles_on_the_way": 2, "at_the_highest": "H turns on its O", "H_moves_Å": [3.62], "film's_change": {"furthest_move": "Zn by 0.50 Å", "bonds_broken": "1 Zn–O", "bonds_made": "1 Zn–O"}, "saddle": {"its_unstable_mode_moves_most": "H", "hydrogen": [{"nearest_O_Å": 0.964, "next_O_Å": 2.51, "between_those_O_Å": 3.11, "nearest_O's_metals": "In at 2.14 Å (5 O), In at 2.20 Å (6 O)", "Bader_charge_e": 0.51}], "atoms_within_3.5_Å_of_the_moving_H_xyz": "H 0.00 0.00 0.00; O -0.34 -0.19 -0.88; In 0.19 -1.66 1.44; In 0.37 1.73 -1.51; O 2.09 -1.13 0.81; O -0.08 2.54 0.36; O 0.06 -0.02 2.80; In -0.14 -2.09 -1.98; In 0.44 1.92 2.26; O 2.43 1.14 -1.48; O -0.15 -3.22 -0.09; O -1.89 -2.15 1.79; In 3.20 -0.80 -0.99", "imaginary_wavenumber_cm⁻¹": 584}, "end": {"hydrogen_is": "a hydroxyl", "hydrogen": [{"nearest_O_Å": 0.977, "next_O_Å": 1.92, "between_those_O_Å": 2.66, "nearest_O's_metals": "In at 2.20 Å (5 O), In at 2.24 Å (6 O), In at 2.26 Å (6 O)", "Bader_charge_e": 0.56}]}, "end_over_the_start_eV": {"r²SCAN": 0.15, "HSE06": 0.08, "DD-PBE0": 0.08, "HISS": 0.03, "HSE06, relaxed": 0.09}, "barrier_eV": {"r²SCAN": 0.93, "HSE06": 0.9, "DD-PBE0": 0.9, "HISS": 0.87, "HSE06, relaxed": 0.9}, "barrier's_range_across_methods": {"eV": 0.06, "percent_of_their_mean": 7}, "zero-point_change_eV": -0.01, "rates": {"100 °C": {"prefactor_THz": 11.0, "log10_of_the_rate_per_second": {"r²SCAN": 0.4, "HSE06": 0.9, "DD-PBE0": 0.9, "HISS": 1.3, "HSE06, relaxed": 0.9}, "range_in_decades": 0.9, "H's_rate_over_D's": 1.6}, "250 °C": {"prefactor_THz": 11.0, "log10_of_the_rate_per_second": {"r²SCAN": 4.0, "HSE06": 4.4, "DD-PBE0": 4.4, "HISS": 4.6, "HSE06, relaxed": 4.4}, "range_in_decades": 0.6, "H's_rate_over_D's": 1.5}, "400 °C": {"prefactor_THz": 11.0, "log10_of_the_rate_per_second": {"r²SCAN": 6.0, "HSE06": 6.3, "DD-PBE0": 6.3, "HISS": 6.5, "HSE06, relaxed": 6.3}, "range_in_decades": 0.5, "H's_rate_over_D's": 1.4}}}, {"hop": "the proton moves to another O", "saddles_on_the_way": 1, "H_moves_Å": [1.48], "film's_change": {"furthest_move": "O by 0.74 Å", "move_over_0.5_Å": "1 O", "bonds_broken": "1 In–O", "bonds_made": "1 Zn–O"}, "saddle": {"its_unstable_mode_moves_most": "H", "hydrogen": [{"nearest_O_Å": 1.216, "next_O_Å": 1.29, "between_those_O_Å": 2.41, "nearest_O's_metals": "In at 2.14 Å (5 O), In at 2.18 Å (6 O), In at 2.28 Å (6 O)", "Bader_charge_e": 0.61}], "atoms_within_3.5_Å_of_the_moving_H_xyz": "H 0.00 0.00 0.00; O 0.97 0.34 -0.64; O -0.52 -0.73 0.92; In 1.67 -0.71 1.26; In 1.32 -1.34 -1.99; O -0.97 -1.79 -1.99; O 1.33 -2.53 -0.09; In -0.82 -2.78 -0.04; O -2.19 1.06 -1.95; In -2.47 -0.53 1.82; In 1.67 2.21 -1.42; O 1.53 0.78 2.79; O -2.88 -1.87 0.26; In -2.91 -0.87 -1.69; O -1.47 3.15 0.38", "imaginary_wavenumber_cm⁻¹": 1236}, "end": {"hydrogen_is": "a hydroxyl", "hydrogen": [{"nearest_O_Å": 0.977, "next_O_Å": 2.14, "between_those_O_Å": 2.79, "nearest_O's_metals": "In at 2.19 Å (5 O), In at 2.26 Å (6 O), In at 2.43 Å (7 O)", "Bader_charge_e": 0.58}]}, "end_over_the_start_eV": {"r²SCAN": 0.52, "HSE06": 0.46, "DD-PBE0": 0.46, "HISS": 0.41, "HSE06, relaxed": 0.47}, "barrier_eV": {"r²SCAN": 1.03, "HSE06": 1.02, "DD-PBE0": 1.03, "HISS": 1.09, "HSE06, relaxed": 1.02}, "barrier's_range_across_methods": {"eV": 0.07, "percent_of_their_mean": 7}, "zero-point_change_eV": -0.13, "rates": {"100 °C": {"prefactor_THz": 1600.0, "log10_of_the_rate_per_second": {"r²SCAN": 1.4, "HSE06": 1.4, "DD-PBE0": 1.3, "HISS": 0.4, "HSE06, relaxed": 1.4}, "range_in_decades": 1.0, "H's_rate_over_D's": 7.2}, "250 °C": {"prefactor_THz": 310.0, "log10_of_the_rate_per_second": {"r²SCAN": 4.6, "HSE06": 4.7, "DD-PBE0": 4.6, "HISS": 4.0, "HSE06, relaxed": 4.6}, "range_in_decades": 0.7, "H's_rate_over_D's": 3.6}, "400 °C": {"prefactor_THz": 150.0, "log10_of_the_rate_per_second": {"r²SCAN": 6.5, "HSE06": 6.5, "DD-PBE0": 6.5, "HISS": 6.0, "HSE06, relaxed": 6.5}, "range_in_decades": 0.5, "H's_rate_over_D's": 2.7}}}]}, {"charge": "−1", "start": {"hydrogen_is": "H on metal", "hydrogen": [{"nearest_O_Å": 2.533, "its_metals": "In at 1.86 Å (5 O), In at 2.24 Å (5 O)", "Bader_charge_e": -0.48}]}, "search": "22 relaxations at neighbouring places, 9 NEBs and 14 saddles", "ionising": "It can give electrons to the conduction band, as it becomes a hydroxyl. In r²SCAN the lowest such way found has its top 1.09 eV over the start. That is only an upper bound, and has no rate, since the band lies well over its true edge at this k-point. That way is lower than any hop that was found at this charge, so in r²SCAN it would probably ionise first.", "hops": [{"hop": "H moves among the metals", "saddles_on_the_way": 1, "H_moves_Å": [1.95], "film's_change": {"furthest_move": "O by 1.90 Å", "move_over_0.5_Å": "2 O and 1 In", "bonds_broken": "2 In–O", "bonds_made": "3 In–O"}, "saddle": {"its_unstable_mode_moves_most": "O", "hydrogen": [{"nearest_O_Å": 2.491, "its_metals": "In at 1.85 Å (5 O), In at 2.04 Å (5 O)", "Bader_charge_e": -0.41}], "moving_O's_metals": "In at 1.99 Å (5 O), In at 2.02 Å (5 O)", "atoms_within_3.5_Å_of_the_moving_O_xyz": "O 0.00 0.00 0.00; In 0.40 -1.88 -0.52; In 0.71 1.89 0.01; H -0.17 0.79 2.43; In 0.49 -0.91 2.70; O -1.97 -2.11 -0.70; O -1.34 2.64 -0.71; O 0.17 -2.92 1.31; O 2.50 -1.90 -0.73; O 2.86 1.50 -0.05; In -2.13 1.13 -2.29; O -3.30 0.80 -0.52; O 2.54 -0.82 2.19", "imaginary_wavenumber_cm⁻¹": 148}, "end": {"hydrogen_is": "H on metal", "hydrogen": [{"nearest_O_Å": 2.5, "its_metals": "In at 1.92 Å (5 O), In at 1.94 Å (5 O)", "Bader_charge_e": -0.41}]}, "end_over_the_start_eV": {"r²SCAN": 1.06, "HSE06": 1.13, "DD-PBE0": 1.14, "HISS": 1.3, "HSE06, relaxed": 1.13}, "barrier_eV": {"r²SCAN": 1.24, "HSE06": 1.31, "DD-PBE0": 1.32, "HISS": 1.48, "HSE06, relaxed": 1.32}, "barrier's_range_across_methods": {"eV": 0.24, "percent_of_their_mean": 18}, "zero-point_change_eV": -0.02, "rates": {"100 °C": {"prefactor_THz": 7.7, "log10_of_the_rate_per_second": {"r²SCAN": -3.9, "HSE06": -4.8, "DD-PBE0": -4.9, "HISS": -7.1, "HSE06, relaxed": -5.0}, "range_in_decades": 3.2, "H's_rate_over_D's": 0.9}, "250 °C": {"prefactor_THz": 7.7, "log10_of_the_rate_per_second": {"r²SCAN": 0.9, "HSE06": 0.2, "DD-PBE0": 0.2, "HISS": -1.4, "HSE06, relaxed": 0.1}, "range_in_decades": 2.3, "H's_rate_over_D's": 0.9}, "400 °C": {"prefactor_THz": 7.8, "log10_of_the_rate_per_second": {"r²SCAN": 3.6, "HSE06": 3.1, "DD-PBE0": 3.0, "HISS": 1.8, "HSE06, relaxed": 3.0}, "range_in_decades": 1.8, "H's_rate_over_D's": 1.0}}}, {"hop": "H moves among the metals", "saddles_on_the_way": 1, "H_moves_Å": [3.5], "film's_change": {"furthest_move": "O by 0.54 Å", "move_over_0.5_Å": "1 O", "bonds_broken": "1 Ga–O", "bonds_made": "2 In–O"}, "saddle": {"its_unstable_mode_moves_most": "H", "hydrogen": [{"nearest_O_Å": 2.404, "its_metals": "In at 2.09 Å (5 O)", "Bader_charge_e": -0.47}], "atoms_within_3.5_Å_of_the_moving_H_xyz": "H 0.00 0.00 0.00; In -1.52 -0.75 1.23; O 0.23 -1.89 1.47; In 2.15 -1.12 0.95; O -1.68 0.97 2.23; O -2.05 -2.12 -0.26; O -1.54 0.82 -2.41; O -0.94 2.87 0.05; Ga -1.30 2.45 -1.69; In -0.19 -3.22 -0.46; O -0.24 -2.09 -2.50; O 1.59 0.21 -2.88; In -2.21 -1.16 -2.21; O 2.26 0.34 2.48; O 1.92 -2.75 -0.58; O 2.09 2.75 -0.07", "imaginary_wavenumber_cm⁻¹": 422}, "end": {"hydrogen_is": "H on metal", "hydrogen": [{"nearest_O_Å": 2.421, "its_metals": "In at 1.91 Å (5 O), In at 1.98 Å (5 O)", "Bader_charge_e": -0.47}]}, "end_over_the_start_eV": {"r²SCAN": 1.05, "HSE06": 1.09, "DD-PBE0": 1.09, "HISS": 1.16, "HSE06, relaxed": 1.08}, "barrier_eV": {"r²SCAN": 1.65, "HSE06": 1.7, "DD-PBE0": 1.7, "HISS": 1.83}, "barrier's_range_across_methods": {"eV": 0.19, "percent_of_their_mean": 11}, "zero-point_change_eV": -0.07, "rates": {"100 °C": {"prefactor_THz": 430.0, "log10_of_the_rate_per_second": {"r²SCAN": -7.6, "HSE06": -8.3, "DD-PBE0": -8.4, "HISS": -10.1}, "range_in_decades": 2.5, "H's_rate_over_D's": 1.8}, "250 °C": {"prefactor_THz": 290.0, "log10_of_the_rate_per_second": {"r²SCAN": -1.4, "HSE06": -1.9, "DD-PBE0": -2.0, "HISS": -3.2}, "range_in_decades": 1.8, "H's_rate_over_D's": 1.6}, "400 °C": {"prefactor_THz": 250.0, "log10_of_the_rate_per_second": {"r²SCAN": 2.1, "HSE06": 1.7, "DD-PBE0": 1.6, "HISS": 0.7}, "range_in_decades": 1.4, "H's_rate_over_D's": 1.5}}, "notes": ["At the saddle, a run in relaxed HSE06 failed."]}]}], "note_on_the_runs": "A run of rough relaxations has up to four, with the time of all and the steps of the longest.", "run_times": ["rough r²SCAN relaxations of a search, in our DFT code, 10 runs (178 atoms): 148 to 558 s each on 8 vCPUs (AMD EPYC).", "rough r²SCAN bands, with their saddles and descents, in our DFT code, 46 runs (178 atoms): 138 to 2,743 s each on 8 vCPUs (AMD EPYC, Intel Xeon).", "r²SCAN saddle search and single point, in our DFT code, 6 runs (178 atoms): 380 to 474 s each on 8 vCPUs (AMD EPYC).", "single points in HSE06, DD-PBE0, HISS, with the search for lower states, in our DFT code, 10 runs (178 atoms): 39 to 42 s each on one H200.", "HSE06 saddle search and single point, in our DFT code, 4 runs (178 atoms): 30 to 37 s each on one H200.", "r²SCAN relaxation and single point, in our DFT code, 5 runs (178 atoms): 262 to 389 s each on 8 vCPUs (AMD EPYC).", "HSE06 relaxation and single point, in our DFT code, 5 runs (178 atoms): 21 to 26 s each on one H200.", "the whole cell's rough r²SCAN force constants, by finite differences, in our DFT code, 7 runs (178 atoms): 198 to 215 s each on one H200."]}